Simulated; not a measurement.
{"formula": "Ti12Zn3Ga", "space_group": "P4/mmm", "property": "Bader charges", "method": {"name": "r²SCAN, with Bader's analysis of the density", "program": "our DFT code", "known_error": "In our tests on over 100 crystals, our DFT code's and VASP's mean charges of an element differed by 0.01 e in the median, and by about 0.3 e at most, in perchlorates, where our DFT code's match a calculation with all the electrons."}, "notes": ["A Bader charge is not an oxidation state: in a salt it's usually smaller, and in an alloy it also counts how the atoms share the space.", "Our own script averages the atoms' charges, and gives any maximum of the density on a bond between two like atoms of a non-metal or metalloid to those atoms.", "Electrons between the atoms, as in an electride, count as an atom's unless the density has a maximum there.", "The remaining notes are on the crystal's structure and ground state.", "r²SCAN can give a metal moments that are too large, or that the real one lacks, and can choose the wrong order."], "values": {"mean_charges_e": {"Ti": 0.54, "Zn": -1.6, "Ga": -1.72}, "mean_basin_volumes_Å3": {"Ti": 14.2, "Zn": 21.6, "Ga": 22.9}}, "structure": {"cell": {"a": 4.022, "c": 15.971}, "sites": [["Ti", "1a", 0, 0, 0], ["Ti", "1b", 0, 0, 0.5], ["Ti", "2g", 0, 0, 0.2497], ["Ti", "4i", 0, 0.5, 0.1251], ["Ti", "4i", 0, 0.5, 0.3754], ["Zn", "1c", 0.5, 0.5, 0], ["Zn", "2h", 0.5, 0.5, 0.2495], ["Ga", "1d", 0.5, 0.5, 0.5]], "relaxed_in": "r²SCAN", "starting_structure": "a calculated one from the Alexandria database"}, "ground_state": {"method": "r²SCAN", "program": "our DFT code", "energy_above_hull_meV_per_atom": 16, "magnetic_order": "antiferromagnetic"}, "run_times": {"this_property": ["Our DFT code, r²SCAN single point with Bader charges (16 atoms, 864 k-points, spin-polarised): 2.0 min on 16 vCPUs (AMD EPYC)."]}}